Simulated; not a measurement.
{"formula": "Ni4PdPt3", "space_group": "P4mm", "property": "orbital make-up of the electronic states", "method": {"name": "r²SCAN, with Löwdin's projections of the states", "program": "our DFT code", "known_error": "In our tests on 61 crystals, our DFT code and VASP agreed within 0.05 eV on a centre and 1 point on a share nine times in ten, but another choice of orbitals often changes a share by 10 to 60% of itself, and typically moves a centre by 0.1 eV, or by 0.3 for an early metal's d and 0.7 for a metal's p."}, "notes": ["Our DFT code projects the states on free atoms' orbitals, made orthogonal by Löwdin's method, and our own script averages over energy, so counts and shares are approximate.", "A shell's centre is the mean energy of the middle 80% of its filled states, over all its element's atoms, and its marks are the means around their 10% and 90% points. Its count includes its share of the bonds, so a formally empty shell has one too.", "Energies are from the Fermi level, and states are counted down to −12 eV. A shell may have gaps between its marks, so its centre is a mean and needn't be a level. Weight in a distant band can pull a mark far out, and the centre too.", "Densities of states are of both spins, and are converged to about 5%, except beside narrow peaks and in dips. Those at the Fermi level are averaged over about 0.1 eV, so beside a steep edge they take in its tail.", "The rest of the states lies in shells that aren't named, such as most elements' outer s, or in no orbital, as between the atoms. Most metals' empty p shells aren't projected on, so their neighbours' counts and shares take in part of that weight.", "These states are calculated without spin–orbit coupling, which would split Pt 5d.", "The remaining notes are on the crystal's structure and ground state.", "r²SCAN can give a metal moments that are too large, or that the real one lacks, and can choose the wrong order."], "values": {"filled_shells": {"Ni 3d": {"electrons_per_atom": 8.7, "centre_eV": -2.08, "lower_mark_eV": -4.3, "upper_mark_eV": -0.6}, "Pd 4d": {"electrons_per_atom": 9.3, "centre_eV": -2.95, "lower_mark_eV": -5.2, "upper_mark_eV": -0.8}, "Pt 5d": {"electrons_per_atom": 9.0, "centre_eV": -3.6, "lower_mark_eV": -5.9, "upper_mark_eV": -0.9}}, "states_at_the_fermi_level_per_eV_per_atom": 0.92, "mean_states_per_eV_per_atom_in_ranges_from_the_fermi_level": {"−1.5 to 0 eV": 1.78, "−0.3 to 0 eV": 1.14, "0 to 0.3 eV": 0.83, "0 to 1.5 eV": 0.61}, "shares_at_the_fermi_level_percent": {"Ni 3d": 60, "Pt 5d": 23, "Pd 4d": 7, "the rest": 10}, "states_at_the_fermi_level_per_eV_per_atom_of_its_element": {"Ni 3d": 1.1, "Pd 4d": 0.55, "Pt 5d": 0.56}}, "structure": {"cell": {"a": 2.707, "c": 14.228}, "sites": [["Ni", "1a", 0, 0, 0], ["Ni", "1a", 0, 0, 0.2519], ["Ni", "1a", 0, 0, 0.5039], ["Ni", "1b", 0.5, 0.5, 0.6069], ["Pd", "1a", 0, 0, 0.7307], ["Pt", "1b", 0.5, 0.5, 0.1259], ["Pt", "1b", 0.5, 0.5, 0.3775], ["Pt", "1b", 0.5, 0.5, 0.8767]], "relaxed_in": "r²SCAN", "starting_structure": "a calculated one, made by putting other elements into a structure from the Materials Project or the Crystallography Open Database and relaxing it with the learned potential PET-OMat"}, "ground_state": {"method": "r²SCAN", "program": "our DFT code", "energy_above_hull_meV_per_atom": 24, "magnetic_order": "ferromagnetic"}, "notes_on_the_results": {"notes": ["Within 1.5 eV of the Fermi level the density of states, per eV and atom and averaged over about 0.1 eV, is highest (2.34) at −1.20 eV. Within 1.5 eV of the Fermi level it is lowest (0.25) at the upper end of that range."]}, "run_times": {"this_property": ["Our DFT code, r²SCAN single point with density of states (8 atoms, 507 k-points, 2,880-point k-mesh for the density of states, spin-polarised): 73 s on 16 vCPUs (AMD EPYC)."]}}